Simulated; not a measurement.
{"formula": "ScFe2Pd8", "space_group": "C2/m", "property": "orbital make-up of the electronic states", "method": {"name": "r²SCAN, with Löwdin's projections of the states", "program": "our DFT code", "known_error": "In our tests on 61 crystals, our DFT code and VASP agreed within 0.05 eV on a centre and 1 point on a share nine times in ten, but another choice of orbitals often changes a share by 10 to 60% of itself, and typically moves a centre by 0.1 eV, or by 0.3 for an early metal's d and 0.7 for a metal's p."}, "notes": ["Our DFT code projects the states on free atoms' orbitals, made orthogonal by Löwdin's method, and our own script averages over energy, so counts and shares are approximate.", "A shell's centre is the mean energy of the middle 80% of its filled states, over all its element's atoms, and its marks are the means around their 10% and 90% points. Its count includes its share of the bonds, so a formally empty shell has one too.", "Energies are from the Fermi level, and states are counted down to −12 eV, or −17 for Sc 3d. A shell may have gaps between its marks, so its centre is a mean and needn't be a level. Weight in a distant band can pull a mark far out, and the centre too.", "Densities of states are of both spins, and are converged to about 5%, except beside narrow peaks and in dips. Those at the Fermi level are averaged over about 0.1 eV, so beside a steep edge they take in its tail.", "The rest of the states lies in shells that aren't named, such as most elements' outer s, or in no orbital, as between the atoms. Most metals' empty p shells aren't projected on, so their neighbours' counts and shares take in part of that weight.", "The d shell of Sc is wide enough to take in part of the neighbours' states, so its weight in the filled states and at the Fermi level can be too high.", "The remaining notes are on the crystal's structure and ground state.", "r²SCAN puts the magnetic metals Cr, Fe and Co too low in energy beside many of their compounds, so one that has been made can seem unstable, most of all where that element is among its competing phases.", "r²SCAN can give a metal moments that are too large, or that the real one lacks, and can choose the wrong order."], "structure": {"cell": {"a": 13.834, "b": 3.978, "c": 6.22, "beta": 106.9}, "sites": [["Sc", "2a", 0, 0, 0], ["Fe", "4i", 0.2762, 0, 0.3488], ["Pd", "4i", 0.1022, 0, 0.4642], ["Pd", "4i", 0.182, 0, 0.921], ["Pd", "4i", 0.3548, 0, 0.7974], ["Pd", "4i", 0.4553, 0, 0.2736]], "relaxed_in": "r²SCAN", "starting_structure": "a calculated one from the Alexandria database"}, "values": {"filled_shells": {"Sc 3d": {"electrons_per_atom": 1.7, "centre_eV": -2.82, "lower_mark_eV": -4.9, "upper_mark_eV": -0.6}, "Fe 3d": {"electrons_per_atom": 6.4, "centre_eV": -3.91, "lower_mark_eV": -5.5, "upper_mark_eV": -1.1}, "Pd 4d": {"electrons_per_atom": 9.3, "centre_eV": -3.0, "lower_mark_eV": -4.9, "upper_mark_eV": -1.1}}, "states_at_the_fermi_level_per_eV_per_atom": 0.5, "mean_states_per_eV_per_atom_in_ranges_from_the_fermi_level": {"−1.5 to 0 eV": 0.97, "−0.3 to 0 eV": 0.47, "0 to 0.3 eV": 0.6, "0 to 1.5 eV": 0.73}, "shares_at_the_fermi_level_percent": {"Pd 4d": 35, "Fe 3d": 32, "Sc 3d": 6, "the rest": 27}, "states_at_the_fermi_level_per_eV_per_atom_of_its_element": {"Sc 3d": 0.35, "Fe 3d": 0.86, "Pd 4d": 0.24}}, "ground_state": {"method": "r²SCAN", "program": "our DFT code", "energy_above_hull_meV_per_atom": 39, "magnetic_order": "ferromagnetic"}, "notes_on_the_results": {"notes": ["Within 1.5 eV of the Fermi level the density of states, per eV and atom and averaged over about 0.1 eV, is highest (1.55) at the lower end of that range. Within 1.5 eV of the Fermi level it is lowest (0.46) at −0.10 eV."]}, "run_times": {"this_property": ["Our DFT code, r²SCAN single point with density of states (11 atoms, 486 k-points, 3,179-point k-mesh for the density of states, spin-polarised): 2.3 min on 16 vCPUs (AMD EPYC)."]}}